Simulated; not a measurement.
{"formula": "AgSnF6", "space_group": "P-1", "property": "dielectric response", "method": {"name": "PBEsol+U (U = 5 eV on Ag) perturbation theory, at 0 K, in its magnetic order", "program": "dft", "known_error": "In our tests of PBEsol on magnetic insulators, nearly all with a U, the electronic permittivity was typically 17% above the measured one (17 crystals, whose mean errors ran from 5 to 40%), and the static one typically 15% off, mostly too high, and at worst by about 43% (19, many measured at room temperature), but no tested crystal had a moment on a 4d or 5d metal."}, "notes": ["The indices and the reflectance, at normal incidence, hold well below the gap and above the vibrations, and the polarisability is by Clausius and Mossotti's relation. A single permittivity is a mean over directions, and the single index and the reflectance follow from the mean electronic permittivity. The principal indices are listed lowest first, and the birefringence is their spread.", "Tensors have x along a and y in the plane of a and b, and a Born tensor is that of the atom at its site's listed position, with a row for each direction of the field. An element's sites are numbered in the structure's order.", "The listed frequencies are harmonic, at Γ and transverse, with each degenerate set given once. Stability away from Γ wasn't calculated.", "The values leave out spin–orbit coupling.", "The remaining notes are on the crystal's structure and ground state.", "r²SCAN can choose the wrong magnetic order, or give one to a crystal that really has none."], "caution": "The crystal's structure or ground state is in some doubt; see the notes after the results.", "values": {"static_permittivity": 6.1, "electronic_permittivity": 2.8, "ionic_permittivity": 3.3, "refractive_index": 1.67, "principal_refractive_indices": [1.533, 1.72, 1.76], "birefringence": 0.227, "reflectance_below_the_gap": 0.064, "electronic_polarisability_Å3_per_formula_unit": 10.8, "static_permittivity_tensor": [[6.21, -0.43, 0.14], [-0.43, 5.31, 0.94], [0.14, 0.94, 6.79]], "electronic_permittivity_tensor": [[2.92, 0.13, -0.1], [0.13, 2.53, 0.27], [-0.1, 0.27, 2.96]], "born_charges_e": [{"site": "Ag", "mean": 2.33, "tensor": [[2.43, 0.42, -0.07], [-0.07, 2.03, 0.29], [-0.17, 0.29, 2.52]]}, {"site": "Sn", "mean": 4.08, "tensor": [[4.31, -0.86, -0.04], [0.57, 3.59, 0.47], [0.29, 0.49, 4.34]]}, {"site": "F1", "mean": -1.11, "tensor": [[-1.32, -0.25, -0.68], [-0.41, -0.77, -0.4], [-0.73, -0.33, -1.22]]}, {"site": "F2", "mean": -1.1, "tensor": [[-1.27, 0.46, 0.66], [0.28, -0.83, -0.35], [0.62, -0.42, -1.2]]}, {"site": "F3", "mean": -1.0, "tensor": [[-0.78, 0.01, 0.07], [-0.12, -1.2, 0.38], [0.05, 0.36, -1.01]]}], "infrared_active_frequencies_cm-1": [106, 123, 139, 145, 164, 190, 215, 307, 318, 493, 499, 582], "permittivity_that_each_adds": [0.41, 0.39, 0.23, 0.22, 0.21, 0.54, 0.33, 0.08, 0.13, 0.35, 0.3, 0.12], "other_optical_frequencies_cm-1": [87, 106, 176, 224, 247, 258, 367, 468, 578], "highest_polar_longitudinal_frequency_cm-1": 627}, "structure": {"cell": {"a": 5.149, "b": 5.177, "c": 5.634, "alpha": 65.56, "beta": 88.91, "gamma": 60.87}, "sites": [["Ag", "1a", 0, 0, 0], ["Sn", "1f", 0.5, 0, 0.5], ["F", "2i", 0.1235, 0.1353, 0.2655], ["F", "2i", 0.2486, 0.1652, 0.7378], ["F", "2i", 0.4369, 0.4367, 0.2791]], "relaxed_in": "r²SCAN", "starting_structure": "a measured one from the Crystallography Open Database"}, "ground_state": {"method": "r²SCAN", "program": "dft", "energy_above_hull_meV_per_atom": 0, "magnetic_order": "antiferromagnetic"}, "notes_on_the_results": {"notes": ["Perturbation theory here doesn't take r²SCAN with spin, so the crystal was relaxed again in PBEsol+U, with a U of 5 eV on Ag. These results are for that crystal, and the structure that is given is the one from which it began. The new cell is 3.3% larger, and its gap on the k-mesh is 1.88 eV.", "Of the 3.30 that the ions add to the mean permittivity, 0.54 comes from the vibration at 190 cm⁻¹ (kinetic energy 69% F and 30% Sn), 0.41 from that at 106 cm⁻¹ (66% F and 30% Ag) and 0.39 from that at 123 cm⁻¹ (50% Ag, 37% F and 13% Sn). The polar vibrations' mean frequency, weighted by what each adds and taken over inverse squares, is 166 cm⁻¹.", "The lowest optical vibration's kinetic energy is 100% F, and the highest one's 79% F and 21% Sn.", "The structure's symmetry forbids piezoelectricity.", "The remaining notes are on the crystal's structure and ground state.", "Without a U, the gap in r²SCAN of a compound with moments on an open d shell can be several times too narrow."]}, "run_times": {"this_property": ["PBEsol+U single point, 4 runs (16 atoms, spin-polarised): from 6 s (24 k-points, light settings) to 17 s (48 k-points) on 4 vCPUs (AMD EPYC), summing to 42 s.", "PBEsol+U single point (16 atoms, 168 k-points, spin-polarised): 19 s on 16 vCPUs (AMD EPYC).", "PBEsol+U search for the lowest filling of the orbitals, 2 runs (16 atoms, 12 k-points, spin-polarised, light settings): 5 s each on 4 vCPUs (AMD EPYC).", "PBEsol+U relaxation (16 atoms, 48 k-points, spin-polarised, 9 steps): 31 s on 16 vCPUs (AMD EPYC).", "PBEsol+U single point with band energies, 2 runs (16 atoms, 168 k-points, spin-polarised): 23 s (bands at 75 k-points) and 25 s (bands at 146 k-points) on 16 vCPUs (AMD EPYC).", "PBEsol+U DFPT Γ-point phonons, permittivity and Born charges with their ground state (16 atoms, 75 k-points, 144-point k-mesh for the field's response in a reduced basis, spin-polarised): 18 min on 16 vCPUs (AMD EPYC).", "Together these used 5.2 vCPU-hours."]}}